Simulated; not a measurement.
{"formula": "BiGa2AlO6", "space_group": "C2/c", "property": "lattice thermal conductivity", "of": {"temperature_K": 300}, "method": {"name": "harmonic phonons by finite displacements in r²SCAN", "program": "Our DFT code for the forces and phonopy 4.13 for the interpolation, with our own scripts for the force constants and sums", "known_error": "In our tests of r²SCAN, 11 of 136 crystals with a measured structure had an imaginary mode, and in 7 crystals whose lowest mode was at 20i to 73i cm⁻¹, VASP's lay within 9 cm⁻¹ of it."}, "notes": ["The vibrations are calculated without spin–orbit coupling, which can shift them with such heavy atoms.", "The remaining notes are on the crystal's structure and ground state.", "With spin–orbit coupling a gap in r²SCAN is usually too narrow, so it needn't be nearer the real one than the gap without."], "caution": "Some of these results are doubtful; see the notes after them.", "structure": {"cell": {"a": 11.132, "b": 8.834, "c": 6.272, "beta": 118.82}, "sites": [["Bi", "4e", 0, 0.2172, 0.25], ["Ga", "8f", 0.2034, 0.4414, 0.1716], ["Al", "4e", 0, 0.8258, 0.25], ["O", "8f", 0.0979, 0.2777, 0.0137], ["O", "8f", 0.112, 0.0778, 0.6749], ["O", "8f", 0.1553, 0.417, 0.4237]], "relaxed_in": "r²SCAN", "starting_structure": "a calculated one from the Alexandria database"}, "values": {"conductivity_W_per_m_K": null}, "ground_state": {"method": "r²SCAN", "program": "our DFT code", "energy_above_hull_meV_per_atom": 117, "magnetic_order": "none"}, "notes_on_the_results": {"notes": ["No conductivity was calculated, since the Boltzmann equation needs every phonon to be real.", "There are imaginary modes at 1 of the 6 wavevectors that were calculated. The lowest calculated mode is 22i cm⁻¹ at Γ. It has 54% of its kinetic energy on O, 34% on Ga and 10% on Bi. O moves furthest. So the crystal would probably distort at 0 K, unless zero-point motion prevents it. Heat can make such a structure stable, which harmonic phonons can't show.", "The remaining notes are on the crystal's structure and ground state.", "Without spin–orbit coupling, a wide gap in r²SCAN of an oxide of Bi is typically within about 10% of the measured edge of absorption."]}, "run_times": {"this_property": ["Our DFT code, r²SCAN single point, 142 runs: from 5 s (20 atoms, 64 k-points) to 48 s (40 atoms, 32 k-points) on 16 vCPUs, summing to 57 min.", "Our DFT code, r²SCAN DFPT permittivity and Born charges with their ground state (20 atoms, 36 k-points, further k-points of its own for the field's response): 18 s on 16 vCPUs (Intel Xeon).", "phonopy, phonon spectrum and thermal properties from given force constants (20 atoms): 15 s on 4 vCPUs (Intel Xeon).", "phonopy, phonon density of states from given force constants (20 atoms): 4 s on 4 vCPUs (Intel Xeon).", "Together these used 15 vCPU-hours."]}}